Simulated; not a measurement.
{"formula": "Ca3Pd4Al4", "space_group": "Immm", "property": "relaxed structure and formation energy", "method": {"name": "r²SCAN", "program": "dft", "known_error": "On alloys and other crystals with few anions or none in our tests, it missed measured formation enthalpies by 0.05 eV per atom and volumes by 1.5% on average. Its competing phases and elements may have used any of our builds. Put on one zero, their energies agreed within 0.13 meV per atom in nine of ten, but about one magnetic run in fifty ended in another state."}, "notes": ["A learned potential took the relaxation's first steps, and DFT finished it. No distortion of lower symmetry was looked for, except any that an order of spins or orbitals brings, so the crystal may be unstable against one.", "The hull is built from a list of measured and predicted phases of these elements, in the same method. Most of those were relaxed by a learned potential and then loosely by DFT, which in a few left the potential's cell as it was.", "In our tests the cohesive energies of 22 transition metals missed by 0.4 eV per atom on average, and a compound carries its elements' errors in proportion.", "The states at the Fermi level are averaged over about 0.1 eV.", "A label such as Ca1 counts that element's sites, in the structure's order.", "The formation energy is relative to fcc Ca, fcc Pd (ferromagnetic in r²SCAN, unlike the real metal; the moments lower that metal by about 10 meV per Pd atom) and fcc Al.", "Our list of phases has no other structure of this formula, so none was compared."], "values": {"formation_energy_eV_per_atom": -0.753, "energy_above_hull_meV_per_atom": 46, "cohesive_energy_eV_per_atom": 4.12, "band_gap_eV": 0.0, "states_at_fermi_level_per_eV_per_atom": 0.39, "unenhanced_sommerfeld_coefficient_mJ_per_K2_per_mol_of_atoms": 0.93, "density_g_per_cm3": 5.09, "volume_Å3_per_atom": 19.39, "magnetic_order": "none", "dimensions_of_bonding": 3, "is_polar": false, "nearest_neighbours_Å": {"Pd–Al": 2.6, "Ca–Pd": 3.02}, "neighbours": {"Ca1": "6 Pd (2 at 3.02 and 4 at 3.04 Å) [octahedron]", "Ca2": "6 Pd (4 at 3.05 and 2 at 3.12 Å), 6 Al (2 at 3.15 and 4 at 3.18 Å) and 1 Ca at 3.30 Å", "Pd1": "2 Al at 2.60 Å, 1 Pd at 2.86 Å and 6 Ca (2 at 3.04 and 4 at 3.05 Å)", "Pd2": "6 Al (4 at 2.60 and 2 at 2.64 Å) and 3 Ca (1 at 3.02 and 2 at 3.12 Å)", "Al": "4 Pd (3 at 2.60 and 1 at 2.64 Å), 3 Al (1 at 2.79 and 2 at 3.02 Å) and 3 Ca (1 at 3.15 and 2 at 3.18 Å)"}, "lowest_mixture_of_other_formulas": [{"formula": "CaPd2Al3", "space_group": "P6/mmm", "share_of_atoms": 0.545, "formation_energy_eV_per_atom": -0.808}, {"formula": "Ca2Pd2Al", "space_group": "C2/c", "share_of_atoms": 0.455, "formation_energy_eV_per_atom": -0.787, "structure_is_from": "the Materials Project"}], "energy_above_that_mixture_meV_per_atom": 46}, "structure": {"cell": {"a": 4.255, "b": 7.204, "c": 13.915}, "sites": [["Ca", "2a", 0, 0, 0], ["Ca", "4j", 0.5, 0, 0.3813], ["Pd", "4h", 0, 0.1986, 0.5], ["Pd", "4i", 0, 0, 0.217], ["Al", "8l", 0, 0.3066, 0.3214]], "relaxed_in": "r²SCAN", "before_relaxation": {"source": "a calculated one from the Alexandria database", "space_group": "Immm", "cell": {"a": 4.247, "b": 7.305, "c": 14.002}, "sites": [["Ca", "2a", 0, 0, 0], ["Ca", "4j", 0.5, 0, 0.3808], ["Pd", "4h", 0, 0.1993, 0.5], ["Pd", "4i", 0, 0, 0.2182], ["Al", "8l", 0, 0.3059, 0.3224]]}}, "notes_on_the_results": {"notes": ["The relaxed crystal is itself among the listed phases, one from Alexandria.", "No lower state came from starting with parallel spins."]}, "run_times": {"relaxation_and_ground_state": ["The learned potential PET-MAD, first guess at the structure, which DFT may not use (11 atoms): 16 s on 4 vCPUs (AMD EPYC).", "r²SCAN single point, 5 runs (11 atoms): from 6 s (160 k-points, light settings) to 18 s (160 k-points, spin-polarised, light settings) on 4 vCPUs (AMD EPYC), summing to 70 s.", "r²SCAN relaxation (11 atoms, 192 k-points, 5 steps): 13 s on 16 vCPUs (AMD EPYC).", "r²SCAN single point with band energies (11 atoms, 243 k-points, bands at 171 k-points): 9 s on 16 vCPUs (AMD EPYC).", "Together these used 12 vCPU-minutes."]}}